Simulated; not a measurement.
{"formula": "Y2Ir4CuGe3", "space_group": "P-4m2", "property": "electric field gradients and quadrupole couplings", "method": {"name": "r²SCAN", "program": "dft", "known_error": "These runs use's own PAW data, which differ from the ground state's."}, "notes": ["The gradients are for atoms at rest. Vzz is the tensor's principal value of largest size. A coupling is the size of eQVzz/h, for the isotope's tabulated quadrupole moment Q (Stone, IAEA, INDC(NDS)-0833, 2021). A site's number counts its element's sites in the structure's order.", "Spin–orbit coupling is left out, which can move the gradients at and beside Ir. In our tests it moved some heavy elements' by next to nothing, and Bi's in Bi₂Se₃ by over half."], "caution": "Some of these results are doubtful; see the notes after them.", "structure": {"cell": {"a": 4.127, "c": 10.24}, "sites": [["Y", "2g", 0, 0.5, 0.2531], ["Ir", "1a", 0, 0, 0], ["Ir", "1b", 0.5, 0.5, 0], ["Ir", "2g", 0, 0.5, 0.6343], ["Cu", "1c", 0.5, 0.5, 0.5], ["Ge", "1d", 0, 0, 0.5], ["Ge", "2g", 0, 0.5, 0.8682]], "relaxed_in": "r²SCAN", "starting_structure": "a calculated one from the Alexandria database"}, "values": {"sites": {"Y": {"Vzz_1e21_V_per_m2": 2.25, "asymmetry": 0.05}, "Ir1": {"Vzz_1e21_V_per_m2": 12.9, "asymmetry": 0.0, "Vzz_axis": "along c", "isotope": "191Ir", "quadrupole_coupling_size_MHz": 255, "highest_NQR_line_MHz": 128}, "Ir2": {"Vzz_1e21_V_per_m2": 13.2, "asymmetry": 0.0, "Vzz_axis": "along c", "isotope": "191Ir", "quadrupole_coupling_size_MHz": 261, "highest_NQR_line_MHz": 131}, "Ir3": {"Vzz_1e21_V_per_m2": 11.3, "asymmetry": 0.82, "Vzz_axis": "at right angles to c", "isotope": "191Ir", "quadrupole_coupling_size_MHz": 224, "highest_NQR_line_MHz": 124}, "Cu": {"Vzz_1e21_V_per_m2": -1.55, "asymmetry": 0.0, "isotope": "63Cu", "quadrupole_coupling_size_MHz": 8.26, "highest_NQR_line_MHz": 4.13}, "Ge1": {"Vzz_1e21_V_per_m2": -2.18, "asymmetry": 0.0, "isotope": "73Ge", "quadrupole_coupling_size_MHz": 10.4, "highest_NQR_line_MHz": 1.73}, "Ge2": {"Vzz_1e21_V_per_m2": -6.2, "asymmetry": 0.06, "isotope": "73Ge", "quadrupole_coupling_size_MHz": 29.4, "highest_NQR_line_MHz": 4.9}}}, "ground_state": {"method": "r²SCAN", "program": "dft", "energy_above_hull_meV_per_atom": 49, "magnetic_order": "none"}, "notes_on_the_results": {"notes": ["By Löwdin's projections in the DFT code, Ir1's d orbitals hold 8.10 electrons, and dxy + dx²−y² − (dxz + dyz)/2 − dz² is −0.15, with z along the axis of Vzz; Ir2's d orbitals hold 8.11 electrons, and dxy + dx²−y² − (dxz + dyz)/2 − dz² is −0.17, with z along the axis of Vzz; Ir3's d orbitals hold 8.24 electrons, and dxy + dx²−y² − (dxz + dyz)/2 − dz² is −0.14, with z along the axis of Vzz. These counts move charge from anions to cations, so they compare only between sites with like neighbours, and to about 0.03 electron. A positive imbalance makes Vzz more positive, but uneven p orbitals, which aren't counted, often outweigh it.", "The gradient at Ir1, Ir2 and Ir3 is less sure than the known error says.", "At Y, Cu, Ge1 and Ge2, a coarser mesh of k-points may change the gradient by up to a quarter, or by 0.04 × 10²¹ V/m² where it is small.", "Where the asymmetry is near 1, Vzz's sign and axis say little."]}, "run_times": {"this_property": ["r²SCAN single point with electric field gradients (10 atoms, 2,250 k-points): 2.9 min on 4 vCPUs (Intel Xeon).", "r²SCAN single point with electric field gradients on a coarser k-mesh as a check (10 atoms, 1,024 k-points): 1.8 min on 4 vCPUs (Intel Xeon).", "r²SCAN single point (10 atoms, 486 k-points): 37 s on 4 vCPUs (AMD EPYC).", "Together these used 21 vCPU-minutes."]}}